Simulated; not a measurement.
{"formula": "TlLaI", "space_group": "R-3m", "property": "refractive index and optical absorption", "method": {"name": "r²SCAN+rVV10 by independent particles, moved to HSE06's gap, without excitons, local fields, phonons or spin–orbit coupling", "program": "dft", "known_error": "In our tests on 54 crystals with direct gaps over 1.2 eV, it missed the refractive index measured below the gap by 3% on average, while Abbe numbers were about a quarter too high, and absorption near the edge was often only half the measured."}, "notes": ["Local fields would lower the index and the absorption most for light polarised perpendicular to its layers. In our tests on four layered semiconductors, that index less the one within the layers was 0.2 to 0.6 too high, so a large birefringence may be half the real one, and a small one many times too small or of the wrong sign. If p, d or f levels of Tl and I form a band edge, spin–orbit coupling mixes them, which can brighten a weak or forbidden transition, though not one that parity forbids, and can shrink the spread between polarisations. r²SCAN+rVV10 misplaces the f levels of La, so the transitions from or to them are unreliable.", "In our tests on five halides of Tl or Pb, HSE06's gap with the coupling was 0.4 to 1.0 eV narrower than the measured one.", "Coordinates of k are in the reciprocal axes of the conventional cell.", "The remaining notes are on the crystal's structure and ground state.", "With spin–orbit coupling a gap in r²SCAN+rVV10 is usually too narrow, so it needn't be nearer the real one than the gap without."], "caution": "Some of these results are doubtful; see the notes after them.", "values": {"refractive_index_at_long_wavelengths": 3.5, "electronic_permittivity": 12.3, "refractive_index_at_589_nm": 3.81, "refractive_index_at_589_nm_by_polarisation": {"across c": 3.93, "along c": 3.6}, "birefringence_at_long_wavelengths": 0.342, "birefringence_at_589_nm": 0.326, "abbe_number": null, "onset_of_direct_absorption_at_1_per_μm_eV": 1.34, "onset_above_band_gap_eV": 0.81, "onset_of_direct_absorption_at_10_per_μm_eV": 1.56, "direct_absorption_at_589_nm_per_μm": 55, "efficiency_of_an_ideal_solar_cell_0.5_μm_thick_by_direct_absorption_percent": 8.0}, "structure": {"cell": {"a": 4.712, "c": 34.627}, "sites": [["Tl", "6c", 0, 0, 0.1506], ["La", "6c", 0, 0, 0.4362], ["I", "6c", 0, 0, 0.2858]], "relaxed_in": "r²SCAN+rVV10", "starting_structure": "a calculated one from the Alexandria database"}, "ground_state": {"method": "r²SCAN+rVV10", "program": "dft", "energy_above_hull_meV_per_atom": 0, "magnetic_order": "none"}, "notes_on_the_results": {"notes": ["Every transition is moved up by 0.29 eV, which makes the least direct gap 1.27 eV, as in HSE06. The band gap in HSE06 is 0.53 eV, and without phonons nothing is absorbed between the two.", "The transition across r²SCAN+rVV10's least direct gap, at the zone-boundary point k = (0, 0, 1.5), is weak: its Kane energy 2|p|²/m is 0.12 eV, as a mean over polarisations (0.00 across c and 0.36 along c). The first transition at that point whose mean Kane energy is 1 eV or more lies 0.07 eV higher.", "Some polarisation reaches 1 per μm at 1.34 eV, and at 1.42 eV all of them do, a spread of 0.08 eV. By axis, it is first reached at 1.34 eV across c and 1.42 eV along c.", "Up to 8 eV, the mean ε₂, smoothed by 0.1 eV, has peaks of 19 at 2.0 eV and 7.9 at 5.3 eV.", "Light of 589 nm lies above the direct gap, so the index there is the real part of a complex one, which we haven't tested and which can change fast with the wavelength. The mean index doesn't rise from 656 nm to 486, where it is 4.43 and 3.01, so it has no Abbe number.", "Sunlight (AM1.5G) offers 65.9 mA/cm² above the band gap of 0.53 eV, of which a film 500 nm thick on a mirror, with no reflection at its front, absorbs 35.0 by direct transitions. With only the radiative loss of a perfect absorber with that gap, a film's efficiency would be 8.0%. With so indirect a gap a real film also absorbs with a phonon's help, as silicon does, and could be far more efficient.", "Spin–orbit coupling, which is left out, narrows the least direct gap by 0.42 eV, and may move the onsets by as much. A solar cell's efficiency could be far from this one.", "The onsets share the error of HSE06's gap. In our tests on 27 semiconductors to which it gave under 1 eV, HSE06 missed the measured gap by 0.2 eV on average.", "The remaining notes are on the crystal's structure and ground state.", "In r²SCAN+rVV10, a gap as narrow as this crystal's is often half the real one, or less."]}, "run_times": {"this_property": ["HSE06 single point with band energies (6 atoms, 100 k-points, bands at 4 k-points): 26 s on 16 vCPUs (AMD EPYC).", "r²SCAN+rVV10 single point with independent-particle optics (6 atoms, 169 k-points, 103 bands, k·p interpolation between the k-points): 80 s on 4 vCPUs (Intel Xeon).", "r²SCAN+rVV10 single point with independent-particle optics (6 atoms, 169 k-points, 1 k-point for the optics, 35 empty bands): 26 s on 4 vCPUs (Intel Xeon).", "Together these used 14 vCPU-minutes."]}}